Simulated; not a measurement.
{"step": "cyclo[CH(SiI2)CHCHCHCH]* → cyclo[CH(SiI)CHCHCHCH]* + I*", "face": "tetragonal MoSi₂(112)", "about": "Part of a network of reactions for the thermal atomic layer deposition of MoSi2 on itself. The slab was cut from the crystal at rev-vdW-DF2's lattice (a = 3.215, c = 7.867 Å), and is 8.3 Å thick, with its lowest 57% of atoms held and Si outermost. In rev-vdW-DF2 it had the lowest surface energy of 19 endings of 9 low-index faces that aren't polar, each in its smallest cell, at chemical potentials midway between those of the film's equilibria with its two neighbouring solids. In rev-vdW-DF2's tests of this slab with Cl, CO and an adatom, a finer k-mesh than the energies' moved an energy of adsorption by up to 0.02 eV (1.8%), a wider cell (where the site was the same) by 0.03 eV (2.3%), and more held layers by 0.09 eV (7.4%), where the percentages are of those energies' mean size. Its outer atoms shift off their symmetric places, in patterns that lie within 0.02 eV a cell of one another. The film is taken to be this form of the crystal, though it may grow in another, or be amorphous.", "method": "Plane-wave PAW DFT in our DFT code. rev-vdW-DF2 made the structures and vibrations, from starts that learned potentials proposed, and r²SCAN+rVV10, optB88-vdW and RPBE are single points on those structures. optB88-vdW is close kin to rev-vdW-DF2, so their agreement shows little, and RPBE has no dispersion, so it binds large fragments too weakly. A star marks what is adsorbed. Each fragment is alone in its cell on a clean face, where a film that grows is crowded and rough. Energies are electronic, with no zero-point energy unless they say so. The slab is Mo24Si60, with its lowest 48 atoms held, in a cell of 1.24 nm² by 25 Å, with a dipole correction. Its k-mesh is 2×2 shifted for structures and 3×3 for energies, which are extrapolated from a Gaussian smearing of 0.2 eV. Each energy had a search for lower electronic states. rev-vdW-DF2's also tested for a magnet, and the other methods have spin only where it found one. Wavenumbers are with the slab held still, so by the reduced mass the stretch of a bond to one of its atoms is too low, by up to about half where that atom is much the lighter. Reactants and products are each at their lowest found, and apart, from runs that aren't among those timed here. Atoms count as bonded within 1.22 times the sum of their covalent radii plus 0.1 Å, and hollows of different stacking aren't told apart.", "search": "The learned potential PET-MAD began 18 scans and 40 guesses with the bonds half made, and refined the lowest, which it also tried at 24 other places. Another learned potential climbed from 32 copies of the lowest tops. DFT tried 3 of the lowest paths, and a lower one may exist. Moves between sites and conformers are taken to be faster than the step. One calculator jumped between all these structures, which is the likely cause of any warning on its trajectory's energy.", "known_errors": ["Against 15 barriers of small molecules on Ru, Rh, Ir and NiAl, derived from measurements (three are those of functionals that match molecular beams, one of them RPBE), the mean absolute error was 0.41 eV (46% of the mean size) in rev-vdW-DF2, 0.50 (55%) in r²SCAN+rVV10, 0.35 (39%) in optB88-vdW and 0.16 (18%) in RPBE. On average rev-vdW-DF2 put the 7 from the gas 0.56 eV (77%) too low, the 5 splittings on the surface 0.29 eV (31%) too low and the 3 recombinations 0.28 eV (22%) too high. In rev-vdW-DF2, 29 differences between them of over 0.2 eV (0.87 on average) were 58% off, and 86% had the right sign. So rev-vdW-DF2 missed our pass mark (0.2 eV and 25%, with differences under 50% off and 85% right in sign). RPBE met it. Trends between faces are barely tested. No measured case had a halogen, a precursor or a large ligand, or was on Mo or a silicide.", "A random 162 steps were searched again on PET-MAD alone, about three times as hard and from another seed. In rev-vdW-DF2 its top was over 0.1 eV lower (about 14% of a typical barrier) in 24, and that much higher in 11. Only 10 of the lower ones were converged saddles that lead to the products, and those were at most 0.5 eV lower.", "As a test of the program alone, VASP made r²SCAN+rVV10 single points on the same structures for 1099 steps of smaller fragments without spin. Its barriers differed from our DFT code's by a mean 0.004 eV (0.6% of their mean size), and by at most 0.03."], "outcome": "The top is a saddle that was converged on DFT's forces, with a negative curvature along its mode. DFT relaxations from its two sides gave the structures before and after it. Those could stop at 0.05 eV/Å, so either may be a shelf and no true minimum.", "top_above_the_reactants_eV": {"rev-vdW-DF2": 0.48, "r²SCAN+rVV10": 0.51, "optB88-vdW": 0.46, "RPBE": 0.44, "range": "0.07 eV, 15% of their mean size (0.05 eV without RPBE)"}, "reaction_energy_eV": {"rev-vdW-DF2": -0.18, "r²SCAN+rVV10": -0.3, "optB88-vdW": -0.2, "RPBE": -0.56, "range": "0.38 eV, 123% of their mean size (0.12 eV without RPBE)", "signs": "agree"}, "rates": {"about": "By transition-state theory, at kT/h over the highest in free energy of the top and the two sides, with no tunnelling, diffusion or count of equivalent paths. Where two fragments meet, a constant is per site, and is to be multiplied by both coverages. The adsorbate's atoms vibrate harmonically on a rigid slab, with imaginary modes and those under 50 cm⁻¹ raised to that, which understates the entropy of what is loosely bound.", "°C": [200, 300, 400], "forward": {"rev-vdW-DF2_zero_point_change_to_the_top_eV": -0.01, "rev-vdW-DF2_prefactor_over_the_top_at_300_°C_per_s": "2.5e+12", "log10_rate_constant_per_s": {"rev-vdW-DF2": [7.4, 8.3, 8.9], "r²SCAN+rVV10": [7.1, 8.0, 8.7], "optB88-vdW": [7.7, 8.5, 9.1], "RPBE": [7.9, 8.7, 9.2], "range": [0.8, 0.7, 0.5], "range_without_RPBE": [0.6, 0.5, 0.4]}}, "backward": {"rev-vdW-DF2_zero_point_change_to_the_top_eV": -0.02, "rev-vdW-DF2_prefactor_over_the_top_at_300_°C_per_s": "5.1e+11", "log10_rate_constant_per_s": {"rev-vdW-DF2": [4.8, 6.0, 6.8], "r²SCAN+rVV10": [3.3, 4.7, 5.8], "optB88-vdW": [5.0, 6.1, 6.9], "RPBE": [1.4, 3.1, 4.4], "range": [3.6, 3.0, 2.5], "range_without_RPBE": [1.7, 1.4, 1.1]}}}, "in_rev-vdW-DF2": {"apart": {"cyclo[CH(SiI2)CHCHCHCH]*": "I to 1 Si; Si to 1 Mo and 1 Si; C to 1 Si (×4)", "I*": "I to 1 Si", "cyclo[CH(SiI)CHCHCHCH]*": "I to 1 Si; Si to 1 Mo and 2 Si; C to 1 Si (×2)"}, "along_the_path": {"before": {"eV_against_the_top_on_the_structures_mesh": -0.46, "parting_Si2–I3_Å": 2.54, "bonded": "I to 1 Si; Si to 1 Mo and 1 Si; C to 1 Si (×4)"}, "top": {"eV_against_the_top_on_the_structures_mesh": 0.0, "parting_Si2–I3_Å": 3.67, "bonded": "Si to 1 Mo and 2 Si; I to 1 Si; C to 1 Si (×4)"}, "after": {"eV_against_the_top_on_the_structures_mesh": -0.48, "parting_Si2–I3_Å": 5.83, "bonded": "Si to 1 Mo and 2 Si; I to 1 Si; C to 1 Si (×4)"}}, "at_the_top": {"bonds_to_the_slab_Å": {"Si2–Mo(s)": [2.42], "Si2–Si(s)": [2.81, 2.84], "I3–Si(s)": [2.66], "C6–Si(s)": [1.95], "C8–Si(s)": [1.97], "C10–Si(s)": [2.0], "C12–Si(s)": [1.97]}, "own_bonds_Å": {"I1–Si2": 2.51, "Si2–C4": 1.93, "C4–C6": 1.54, "C6–C8": 1.54, "C8–C10": 1.53, "C4–C12": 1.56, "C10–C12": 1.57}, "bader_charge_e": -2.53, "bader_charges_e": {"I1": -0.46, "Si2": 1.09, "I3": -0.43, "C4": -0.6, "C6": -0.59, "C8": -0.55, "C10": -0.53, "C12": -0.57}, "work_function_eV": {"clean": 4.58, "with_it": 4.45}, "d_band_centre_of_the_bonded_atoms_when_clean_eV": -0.28, "largest_move_of_a_slab_atom_Å": 0.88, "wavenumbers_cm-1": "25i 28 39 46 95 101 165 215 243 335 338 387 397 451 523 586 673 689 726 837 858 893 975 982 993 1002 1042 1048 1061 1146 1163 1202 1219 1225 2916 2931 2946 2961 2980", "structure_Å": "I1 0.00 0.00 2.91; Si2 -0.78 -1.82 1.36; I3 -4.17 -1.13 2.57; C4 -0.63 -3.49 2.32; H5 -0.63 -3.37 3.41; C6 -1.83 -4.32 1.82; H7 -2.66 -4.33 2.54; C8 -1.29 -5.73 1.48; H9 -1.79 -6.53 2.07; C10 0.23 -5.74 1.70; H11 0.50 -6.26 2.64; C12 0.64 -4.23 1.81; H13 1.47 -4.11 2.52; Mo(s) -0.85 -2.06 -1.05; Si(s) -2.48 -3.67 0.10; Si(s) 1.48 -1.10 -0.21; Si(s) -5.12 -0.64 0.14; Si(s) -1.76 -6.31 -0.34; Si(s) 0.93 -6.76 0.13; Si(s) 1.35 -3.50 0.12"}}, "doubts": ["Some of these results are doubtful; see the notes after them."], "notes_on_the_results": {"doubts": ["cyclo[CH(SiI2)CHCHCHCH]* moves an atom of the slab by 0.99 Å, so it doesn't simply lie on the face as that was cut.", "The top moves an atom of the slab by 0.88 Å, so it doesn't simply lie on the face as that was cut."]}, "run_times": ["a search for a fragment's poses with the learned potential PET-MAD (97 atoms): 738 s on 16 vCPUs (AMD EPYC).", "a search for a step's saddles with the learned potential PET-MAD (97 atoms): 2,162 s on 16 vCPUs (Intel Xeon).", "rev-vdW-DF2 search for a saddle and its ends in our DFT code, with the learned potential PET-MAD choosing the steps (97 atoms): 657 s on 16 vCPUs (AMD EPYC).", "rev-vdW-DF2 relaxation of a slab in our DFT code (84 atoms): 23 s on 16 vCPUs (AMD EPYC).", "rev-vdW-DF2 single point on a slab in our DFT code, with a search for lower electronic states, 3 runs (84 to 97 atoms): 16 to 271 s each on 16 vCPUs (AMD EPYC).", "r²SCAN+rVV10 single point on a slab in our DFT code, with a search for lower electronic states, 2 runs (84 to 97 atoms): 92 to 158 s each on 16 vCPUs (AMD EPYC).", "optB88-vdW single point on a slab in our DFT code, with a search for lower electronic states, 2 runs (84 to 97 atoms): 29 to 123 s each on 16 vCPUs (AMD EPYC, Intel Xeon).", "RPBE single point on a slab in our DFT code, with a search for lower electronic states, 2 runs (84 to 97 atoms): 34 to 41 s each on 16 vCPUs (AMD EPYC).", "searches for saddles and their ends with a learned potential, and not DFT (97 atoms): 15 s on one shared H100.", "rev-vdW-DF2 force constants of an adsorbate by finite differences in our DFT code, 3 runs (97 atoms): 379 to 459 s each on 16 vCPUs (AMD EPYC, Intel Xeon)."]}